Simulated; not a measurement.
{"formula": "SrNi2In", "space_group": "Pmma", "property": "magnetic moments under pressure", "method": {"name": "r²SCAN, from cells of slightly less and more volume with the shape and atoms relaxed, at 0 K", "program": "dft", "known_error": "In our tests of r²SCAN on three strongly magnetic metals, the net moment's fall with pressure was within 12% of the measured one in two of them, but three times too small in YFe₂, and in 29 crystals whose d ln m/d ln V was 1 or more, another meta-GGA found no magnetic order in half, and typically differed by a factor of two in the rest."}, "caution": "The crystal's structure or ground state is in some doubt; see the notes after the results.", "values": {"log_moment_slope_with_log_volume": 3.23, "hydrostatic_bulk_modulus_GPa": 55.6}, "structure": {"cell": {"a": 5.293, "b": 4.052, "c": 7.425}, "sites": [["Sr", "2e", 0.25, 0, 0.2991], ["Ni", "2b", 0, 0.5, 0], ["Ni", "2e", 0.25, 0, 0.9172], ["In", "2f", 0.25, 0.5, 0.6919]], "relaxed_in": "r²SCAN", "starting_structure": "a calculated one from the Open Quantum Materials Database"}, "ground_state": {"method": "r²SCAN", "program": "dft", "energy_above_hull_meV_per_atom": 79, "magnetic_order": "ferromagnetic", "kind_of_order_is_decided_in_this_method": false}, "notes_on_the_results": {"notes": ["With 2% less and more volume (steps of 0.02 in ln V), and the shape and atoms relaxed, in the same magnetic order, the pressure changes by +1.18 and −1.04 GPa, which is a bulk modulus of 55.6 GPa. Each 1% of volume changes a by 0.32%, b by 0.16% and c by 0.52%.", "The integral of the spin density's size, which is 0.08 μB per atom, changes by −7.52% when squeezed and by +5.39% when stretched, so d ln m/d ln V is 3.23. The net moment changes by −0.015 and +0.009 μB per formula unit.", "The remaining notes are on the crystal's structure and ground state.", "The magnetic order is undecided, since the lowest states are too close to rank with confidence. DFT often gives a metal weak moments that the real one lacks, so this one's may not be real."]}, "run_times": {"this_property": ["r²SCAN relaxation in a fixed cell, 6 runs (8 atoms, 540 k-points, spin-polarised): from 25 s (3 steps) to 53 s (2 steps) on 16 vCPUs, summing to 3.6 min."]}}